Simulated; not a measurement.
{"formula": "Zr2Ga", "space_group": "I4/mcm", "property": "relaxed structure and ground state", "method": {"name": "revPBE+D3", "program": "dft", "in_general": "The crystal is relaxed with density functional theory in a plane-wave PAW code, using revPBE+D3, with spin. That is revPBE, a GGA functional, with the D3(BJ) correction for dispersion forces. DFT starts from a learned potential's guess (PET-MAD or PET-OMat) where that lies near the starting structure, and from the starting structure too where the guess goes far. A few collinear magnetic orders are tried wherever a moment survives, and the relaxation keeps the starting symmetry unless such an order lowers it. All this is at 0 K, for perfectly ordered crystals, without zero-point energy, spin–orbit coupling or a Hubbard U."}, "values": {"volume_Å3_per_atom": 19.45, "density_g_per_cm3": 7.18, "formation_energy_eV_per_atom": -0.524, "band_gap_eV": 0.0, "magnetic_order": "none"}, "structure": {"cell": {"a": 6.595, "c": 5.365}, "sites": [["Zr", "8h", 0.153, 0.653, 0], ["Ga", "4a", 0, 0, 0.25]], "relaxed_in": "revPBE+D3", "starting_structure": "a measured one from the Crystallography Open Database", "before_relaxation": {"space_group": "I4/mcm", "cell": {"a": 6.708, "c": 5.437}, "sites": [["Zr", "8h", 0.1543, 0.6543, 0], ["Ga", "4a", 0, 0, 0.25]]}}, "measured": ["Measured at an unlisted temperature: a = 6.708 Å and c = 5.437 Å (Havinga et al., Journal of the Less-Common Metals 27, 169, 1972; COD 1524521). The relaxed volume is 4.6% smaller. In the measured cell, the relaxed fractional coordinates put every atom within 0.02 Å of its measured place."], "notes_on_the_results": {"notes": ["Relaxed Zr₂Ga: space group I4/mcm, 6 atoms in the primitive cell, 19.45 Å³ per atom, 7.18 g/cm³", "Neighbours: Zr has 4 Ga at 2.84 Å and 11 Zr (1 at 2.85 and 10 at 3.24 to 3.54 Å). Ga has 2 Ga at 2.68 Å and 8 Zr at 2.84 Å.", "Formation energy: −0.524 eV per atom, from hcp Zr (space group P6_3/mmc) and α-Ga (space group Cmce).", "Magnetism: no moments. No lower state came from starting with parallel or opposed spins.", "Band gap (revPBE+D3): none, so it is a metal. The density of states at the Fermi level, averaged over about 0.1 eV, is 0.86 per eV per atom."]}, "run_times": {"this_calculation": ["revPBE+D3 single point, 16 runs: from 3 s (6 atoms, 256 k-points, light settings) to 14 s (6 atoms, 256 k-points, spin-polarised, light settings) on 4 vCPUs, summing to 2.4 min.", "revPBE+D3 relaxation, 2 runs (6 atoms): 7 s (9×9×9 k-mesh, 4 steps) and 9 s (7×7×7 k-mesh, 6 steps) on 4 vCPUs (AMD EPYC).", "revPBE+D3 single point with band energies (6 atoms, 360 k-points, bands at 163 k-points): 6 s on 4 vCPUs (AMD EPYC).", "s-dftd3, D3 dispersion energies at several volumes (6 atoms): 1 s on 4 vCPUs (AMD EPYC).", "Together these used 11 vCPU-minutes."]}}